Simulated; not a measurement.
{"formula": "CaGeO3", "space_group": "Pnma", "property": "electric field gradients and quadrupole couplings", "method": {"name": "r²SCAN", "program": "dft", "known_error": "In our tests on 74 crystals, 83 quadrupole couplings of various elements lay typically 10% from the measured ones, and within 25% four times in five, though small ones can be far off."}, "notes": ["The gradients are for atoms at rest. Vzz is the tensor's principal value of largest size. A coupling is the size of eQVzz/h, for the isotope's tabulated quadrupole moment Q (Stone, IAEA, INDC(NDS)-0833, 2021). A site's number counts its element's sites in the structure's order.", "The remaining notes are on the crystal's structure and ground state.", "A real form can lie above another if it is made at high pressure or temperature. DFT can also misrank two forms, as r²SCAN puts rutile above anatase, and hcp Co above bcc.", "The gap in r²SCAN is typically 20 to 30% too narrow, by our tests."], "values": {"sites": {"Ca": {"Vzz_1e21_V_per_m2": -2.27, "asymmetry": 0.76, "isotope": "43Ca", "quadrupole_coupling_size_MHz": 2.24, "highest_NQR_line_MHz": 0.45}, "Ge": {"Vzz_1e21_V_per_m2": 0.37, "asymmetry": 0.55, "isotope": "73Ge", "quadrupole_coupling_size_MHz": 1.74, "highest_NQR_line_MHz": 0.283}, "O1": {"Vzz_1e21_V_per_m2": 11.7, "asymmetry": 0.07, "Vzz_axis": "along b (towards a neighbouring Ge)", "isotope": "17O", "quadrupole_coupling_size_MHz": 7.25, "highest_NQR_line_MHz": 2.17}, "O2": {"Vzz_1e21_V_per_m2": 11.6, "asymmetry": 0.02, "Vzz_axis": "towards a neighbouring Ge", "isotope": "17O", "quadrupole_coupling_size_MHz": 7.18, "highest_NQR_line_MHz": 2.15}}}, "structure": {"cell": {"a": 5.286, "b": 7.449, "c": 5.261}, "sites": [["Ca", "4c", 0.035, 0.25, 0.493], ["Ge", "4a", 0, 0, 0], ["O", "4c", 0.4882, 0.25, 0.5676], ["O", "8d", 0.2145, 0.5351, 0.7137]], "relaxed_in": "r²SCAN", "starting_structure": "a calculated one from the Materials Project"}, "ground_state": {"method": "r²SCAN", "program": "dft", "energy_above_hull_meV_per_atom": 65, "magnetic_order": "none"}, "notes_on_the_results": {"notes": ["By Löwdin's projections, O1's p orbital along the axis of Vzz holds 1.50 electrons, and the two across it 1.79 each on average; O2's p orbital along the axis of Vzz holds 1.50 electrons, and the two across it 1.79 each on average. These counts move charge from anions to cations, so they compare only between sites with like neighbours, and to about 0.03 electron. They can explain a change of tens of percent in a gradient, but no smaller one.", "The remaining notes are on the crystal's structure and ground state.", "The crystal lies 65 meV per atom above another structure of this formula, one from the Materials Project in space group I4_1/a."]}, "run_times": {"this_property": ["r²SCAN single point with electric field gradients (20 atoms, 200 k-points): 10 s on 4 vCPUs (AMD EPYC).", "r²SCAN single point (20 atoms, 200 k-points): 17 s on 4 vCPUs (AMD EPYC).", "Together these used 1.8 vCPU-minutes."]}}